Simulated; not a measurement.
{"formula": "Cr4MnRh15", "space_group": "P4/mmm", "property": "relaxed structure and formation energy", "method": {"name": "r²SCAN", "program": "dft", "known_error": "On magnetic metals in our tests, it missed measured formation enthalpies by 0.08 eV per atom and volumes by 2% on average. Its competing phases and elements may have used any of our builds. Put on one zero, their energies agreed within 0.13 meV per atom in nine of ten, but about one magnetic run in fifty ended in another state."}, "notes": ["A learned potential took the relaxation's first steps, and DFT finished it. No distortion of lower symmetry was looked for, except any that an order of spins or orbitals brings, so the crystal may be unstable against one.", "The hull is built from a list of measured and predicted phases of these elements, in the same method. Most of those were relaxed by a learned potential and then loosely by DFT, which in a few left the potential's cell as it was.", "In our tests the cohesive energies of 22 transition metals missed by 0.4 eV per atom on average, and a compound carries its elements' errors in proportion.", "The states at the Fermi level are averaged over about 0.1 eV.", "A label such as Cr1 counts that element's sites, in the structure's order.", "The formation energy is relative to antiferromagnetic bcc Cr, antiferromagnetic δ-Mn (lower in r²SCAN than its usual form) and fcc Rh.", "Our list of phases has no other structure of this formula, so none was compared.", "r²SCAN puts the magnetic metals Cr, Fe and Co too low in energy beside many of their compounds, so one that has been made can seem unstable, most of all where that element is among its competing phases. In our tests, the formation energies of CoSb, Co₂P, Zr₂Co, HfCo₂, FeGe, FeSi and Cr₃Si lay about 0.1 to 0.2 eV per atom above measured ones, but those of Pt's alloys with Cr or Fe (CrPt₃, FePt, FePt₃ and Fe₃Pt) lay about as far below.", "r²SCAN can give a metal moments that are too large, or that the real one lacks, and can choose the wrong order."], "values": {"formation_energy_eV_per_atom": -0.166, "energy_above_hull_meV_per_atom": 3, "cohesive_energy_eV_per_atom": 5.11, "band_gap_eV": 0.0, "states_at_fermi_level_per_eV_per_atom": 1.06, "unenhanced_sommerfeld_coefficient_mJ_per_K2_per_mol_of_atoms": 2.49, "density_g_per_cm3": 11.02, "volume_Å3_per_atom": 13.61, "magnetic_order": "antiferromagnetic", "kind_of_order_is_decided_in_this_method": true, "net_moment_μB_per_formula_unit": 0.0, "dimensions_of_bonding": 3, "is_polar": false, "nearest_neighbours_Å": {"Cr–Rh": 2.66, "Mn–Rh": 2.68}, "neighbours": {"Cr1 and Cr2": "12 Rh at 2.66 to 2.68 Å [cuboctahedron]", "Mn": "12 Rh (4 at 2.68 and 8 at 2.70 Å) [cuboctahedron]", "Rh1": "4 Mn at 2.68 Å and 8 Rh at 2.70 Å [cuboctahedron]", "Rh2, Rh3, Rh4 and Rh6": "4 Cr at 2.67 to 2.68 Å and 8 Rh at 2.67 to 2.68 Å [cuboctahedron]", "Rh5": "2 Cr at 2.66 Å, 8 Rh (2 at 2.67, 4 at 2.68 and 2 at 2.70 Å) and 2 Mn at 2.70 Å [cuboctahedron]"}, "shortest_distances_of_other_pairs_Å": {"Cr–Cr": 3.77, "Cr–Mn": 3.79, "Mn–Mn": 3.79}, "lowest_mixture_of_other_formulas": [{"formula": "CrRh3", "space_group": "Pm-3m", "share_of_atoms": 0.8, "formation_energy_eV_per_atom": -0.155, "structure_is_from": "the Materials Project"}, {"formula": "MnRh7", "space_group": "Fm-3m", "share_of_atoms": 0.133, "formation_energy_eV_per_atom": -0.129, "structure_is_by_analogy": true}, {"formula": "MnRh", "space_group": "Pm-3m", "share_of_atoms": 0.067, "formation_energy_eV_per_atom": -0.42, "structure_is_from": "the Materials Project"}], "energy_above_that_mixture_meV_per_atom": 3}, "structure": {"cell": {"a": 3.79, "c": 18.949}, "sites": [["Cr", "2g", 0, 0, 0.2], ["Cr", "2g", 0, 0, 0.4005], ["Mn", "1a", 0, 0, 0], ["Rh", "1c", 0.5, 0.5, 0], ["Rh", "2e", 0, 0.5, 0.5], ["Rh", "2h", 0.5, 0.5, 0.2008], ["Rh", "2h", 0.5, 0.5, 0.4], ["Rh", "4i", 0, 0.5, 0.1014], ["Rh", "4i", 0, 0.5, 0.3003]], "relaxed_in": "r²SCAN", "before_relaxation": {"source": "a calculated one from the Alexandria database", "space_group": "P4/mmm", "cell": {"a": 3.806, "c": 19.006}, "sites": [["Cr", "2g", 0, 0, 0.2003], ["Cr", "2g", 0, 0, 0.401], ["Mn", "1a", 0, 0, 0], ["Rh", "1c", 0.5, 0.5, 0], ["Rh", "2e", 0, 0.5, 0.5], ["Rh", "2h", 0.5, 0.5, 0.2009], ["Rh", "2h", 0.5, 0.5, 0.3998], ["Rh", "4i", 0, 0.5, 0.1026], ["Rh", "4i", 0, 0.5, 0.2999]]}}, "run_times": {"relaxation_and_ground_state": ["The learned potential PET-OMat, first guess at the structure, which DFT may not use (20 atoms): 9 s on 4 vCPUs (Intel Xeon).", "r²SCAN single point (20 atoms, 36 k-points, spin-polarised): 74 s on 4 vCPUs (Intel Xeon).", "r²SCAN single point (20 atoms, 256 k-points, spin-polarised, light settings): 73 s on 16 vCPUs (Intel Xeon).", "r²SCAN relaxation, 2 runs (spin-polarised): 19 s (20 atoms, 144 k-points, 6 steps) and 69 s (40 atoms, 81 k-points, 4 steps) on 16 vCPUs.", "r²SCAN single point, 31 runs (spin-polarised): from 16 s (20 atoms, 256 k-points, light settings) to 2.0 min (40 atoms, 128 k-points, light settings) on 16 vCPUs, summing to 24 min.", "r²SCAN single point with band energies (40 atoms, 256 k-points, bands at 62 k-points, spin-polarised): 81 s on 16 vCPUs (AMD EPYC).", "Together these used 7.4 vCPU-hours."]}}